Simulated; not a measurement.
{"formula": "CdZnSe2", "space_group": "Pmn2_1", "property": "point defect", "of": {"defect": "interstitial H"}, "method": {"name": "r²SCAN+rVV10 supercell at one k-point, searched from several starting structures in PBEsol, corrected for its size, and set against HSE06's band edges", "program": "VASP 6.6.1, with our DFT code for the band edges and the permittivity, and pydefect 0.10.1 for the correction", "known_error": "Hydrogen's levels were 0.07 eV from measured ones on average in eight semiconductors; formation energies were 0.5 eV off for Schottky and Frenkel pairs, nearly all in halides, and a like calculation of neutral oxygen vacancies was 0.8 eV off."}, "notes": ["Charges from +1 to −1 were calculated, in a supercell of 48 atoms whose images lie 9.9 Å apart. There, at one mean-value k-point, away from Γ, VASP relaxed twelve defect structures with PBEsol, and then, with r²SCAN+rVV10, the best at each charge that the defect held. A relaxation stops, often at its first step in the second functional, once it is predicted to gain under 4 meV more in the first or 8 meV in the second, and that gain is counted. One that runs out of steps may have up to 50 meV left. The size correction (after Kumagai and Oba) uses a static permittivity of 9.4 to 9.8 by axis.", "H₂ is taken as no richer than at 1000 K and 1 bar, and all else is at 0 K.", "Only its likeliest places were calculated, so a lower one may have been missed. Only the nearest neighbours are listed, so longer bonds may be left out.", "The remaining notes are on the crystal's structure and ground state.", "The gap in r²SCAN+rVV10 is typically 20 to 30% too narrow, by our tests."], "values": {"host_band_gap_eV": 1.85, "stable_charges": [1, -1], "transition_levels": [{"charges": "+1/-1", "above_valence_band_eV": 1.32, "below_conduction_band_eV": 0.52}], "formation_energy_with_fermi_level_at_valence_band_top_eV": {"+1": 0.85, "-1": 3.5}, "formation_energy_with_fermi_level_in_mid_gap_eV": 1.78, "growth_for_these_energies": {"favours_the_defect": "most", "chemical_potentials_from_elements_at_0_K_eV": {"H": -0.71}, "in_equilibrium_with": ["H₂ gas at 1000 K and 1 bar"]}}, "structure": {"cell": {"a": 4.119, "b": 7.26, "c": 6.751}, "sites": [["Cd", "2a", 0, 0.0935, 0], ["Zn", "2a", 0, 0.4228, 0.4973], ["Se", "2a", 0, 0.1042, 0.6106], ["Se", "2a", 0, 0.4351, 0.1325]], "relaxed_in": "r²SCAN+rVV10", "starting_structure": "a calculated one from the Alexandria database"}, "ground_state": {"method": "r²SCAN+rVV10", "program": "our DFT code", "energy_above_hull_meV_per_atom": 17, "magnetic_order": "none"}, "notes_on_the_results": {"notes": ["Aligned by the mean electrostatic potential, HSE06's valence-band top lies 0.29 eV below r²SCAN+rVV10's, and its conduction-band bottom 0.25 eV above r²SCAN+rVV10's, whose gap is 1.31 eV with the supercell's settings. Unless it is said below, a deep level stays put while those edges move, so its depth changes by that edge's shift.", "The level (+1/−1) takes more than one electron at once (negative U), and there the charge 0 lies 0.51 eV higher by a hydrogen-like estimate.", "At a charge of +1, it has 1 Se at 1.49 Å. At a charge of −1, it has 1 Zn at 1.70 Å and 2 Cd at 2.19 to 2.22 Å, and one Zn atom has moved 0.7 Å towards it.", "The remaining notes are on the crystal's structure and ground state.", "Another structure of this formula, one built by analogy in space group I-42d, lies 13 meV per atom below the crystal."]}, "run_times": {"this_property": ["Our DFT code, r²SCAN single point, 2 runs (8 atoms): 6 s (54 k-points) and 13 s (180 k-points) on 4 vCPUs (AMD EPYC).", "Our DFT code, r²SCAN single point with band energies, 3 runs (8 atoms): from 7 s (54 k-points, bands at 4 k-points) to 16 s (108 k-points, bands at 4 k-points) on 4 vCPUs (AMD EPYC), summing to 36 s.", "Our DFT code, HSE06 single point (8 atoms, 108 k-points): 83 s on 16 vCPUs (AMD EPYC).", "Our DFT code, r²SCAN DFPT Γ-point phonons, permittivity and Born charges with their ground state (8 atoms, 128 k-points, further k-points of its own for the field's response): 2.5 min on 16 vCPUs (AMD EPYC).", "pydefect, finite-size charge corrections, 15 runs: 2 to 3 s each on 4 vCPUs (AMD EPYC), summing to 31 s.", "Its runs, timed or not, include those on the perfect crystal, and any on an element, but not those behind its hull of competing phases."]}}